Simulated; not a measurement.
{"formula": "CaPaNi2P2", "space_group": "P-3m1", "property": "orbital make-up of the electronic states", "method": {"name": "r²SCAN, with Löwdin's projections of the states", "program": "our DFT code", "known_error": "In our tests on 61 crystals, our DFT code and VASP agreed within 0.05 eV on a centre and 1 point on a share nine times in ten, but another choice of orbitals often changes a share by 10 to 60% of itself, and typically moves a centre by 0.1 eV, or by 0.3 for an early metal's d and 0.7 for a metal's p."}, "notes": ["Our DFT code projects the states on free atoms' orbitals, made orthogonal by Löwdin's method, and our own script averages over energy, so counts and shares are approximate.", "A shell's centre is the mean energy of the middle 80% of its filled states, over all its element's atoms, and its marks are the means around their 10% and 90% points. Its count includes its share of the bonds, so a formally empty shell has one too.", "Energies are from the Fermi level, and states are counted down to −12 eV, or −17 for Pa 6d and P 3p. A shell may have gaps between its marks, so its centre is a mean and needn't be a level. Weight in a distant band can pull a mark far out, and the centre too.", "In reality the 5f states of Pa are much changed by spin–orbit coupling and by correlation, which are left out, so their figures are only a rough guide.", "Densities of states are of both spins, and are converged to about 5%, except beside narrow peaks and in dips. Those at the Fermi level are averaged over about 0.1 eV, so beside a steep edge they take in its tail.", "The rest of the states lies in shells that aren't named, such as most elements' outer s, or in no orbital, as between the atoms. Most metals' empty p shells aren't projected on, so their neighbours' counts and shares take in part of that weight.", "The empty d shell of Ca is projected on for the shares, and not for the counts.", "The d shells of Ca and Pa are wide enough to take in part of the neighbours' states, so their weight in the filled states and at the Fermi level can be too high.", "The remaining notes are on the crystal's structure and ground state.", "Few compounds of Pa have been made, so a missing competing phase is likelier than usual.", "DFT can miss strong correlation in the 5f bands of protactinium, so the real states at the Fermi level may be quite different."], "values": {"filled_shells": {"Pa 6d": {"electrons_per_atom": 3.4, "centre_eV": null, "lower_mark_eV": null, "upper_mark_eV": -0.5}, "Pa 5f": {"electrons_per_atom": 1.6, "centre_eV": -1.74, "lower_mark_eV": -4.4, "upper_mark_eV": -0.2}, "Ni 3d": {"electrons_per_atom": 8.8, "centre_eV": -2.33, "lower_mark_eV": -4.1, "upper_mark_eV": -1.0}, "P 3p": {"electrons_per_atom": 4.0, "centre_eV": -3.73, "lower_mark_eV": -5.6, "upper_mark_eV": -1.0}}, "states_at_the_fermi_level_per_eV_per_atom": 0.56, "mean_states_per_eV_per_atom_in_ranges_from_the_fermi_level": {"−1.5 to 0 eV": 0.75, "−0.3 to 0 eV": 0.59, "0 to 0.3 eV": 0.5, "0 to 1.5 eV": 1.43}, "shares_at_the_fermi_level_percent": {"Pa 5f": 29, "Pa 6d": 26, "Ni 3d": 22, "P 3p": 8, "Ca 3d": 8, "the rest": 7}, "states_at_the_fermi_level_per_eV_per_atom_of_its_element": {"Ca 3d": 0.27, "Pa 6d": 0.88, "Pa 5f": 0.96, "Ni 3d": 0.37, "P 3p": 0.14}}, "structure": {"cell": {"a": 3.897, "c": 7.859}, "sites": [["Ca", "1a", 0, 0, 0], ["Pa", "1b", 0, 0, 0.5], ["Ni", "2d", "1/3", "2/3", 0.2827], ["P", "2d", "1/3", "2/3", 0.7461]], "relaxed_in": "r²SCAN", "starting_structure": "a calculated one from the Alexandria database"}, "ground_state": {"method": "r²SCAN", "program": "our DFT code", "energy_above_hull_meV_per_atom": 0, "magnetic_order": "none"}, "notes_on_the_results": {"notes": ["Part of Pa 6d lies far down, among the s bands, which pull its lower mark down to −9.3 eV, and can pull its centre too, which comes out at −3.44 eV, so neither is given as a value.", "Within 1.5 eV of the Fermi level the density of states, per eV and atom and averaged over about 0.1 eV, is highest (3.04) at +1.00 eV. It stays above half of that from +0.83 to +1.48 eV. Within 1.5 eV of the Fermi level it is lowest (0.30) at −0.55 eV."]}, "run_times": {"this_property": ["Our DFT code, r²SCAN single point with density of states, 2 runs (6 atoms, 605 k-points, 3,249-point k-mesh for the density of states): 13 to 15 s each on 16 vCPUs (Intel Xeon).", "Of these, the runs added for the analysis of the shells (methods run: r²SCAN) used 4.0 vCPU-minutes.", "Of these, the runs added for the analysis of the Fermi level (methods run: r²SCAN) used 3.5 vCPU-minutes.", "A calculation may also rest on runs that weren't added for it."]}}